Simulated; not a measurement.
{"formula": "Y3IrPd2Sn3", "space_group": "P-62m", "property": "plasma frequency and Fermi velocity", "method": {"name": "r²SCAN", "program": "The DFT code and BoltzTraP2 26.3.1", "known_error": "In our tests on 28 metals, its plasma frequencies missed the measured ones by 13% in the median and were mostly too high, most of all in the magnets Fe and FeSn, at 1.7 and 2.6 times the measured."}, "notes": ["BoltzTraP2 interpolated the bands from 108 irreducible k-points. The sums over the Fermi surface are at 300 K, without spin–orbit coupling. The plasma frequency is Drude's, unscreened. All electrons are taken to have one mean free path λ, which isn't calculated. Correlations that make electrons heavier are left out."], "structure": {"cell": {"a": 7.485, "c": 3.997}, "sites": [["Y", "3f", 0.4019, 0, 0], ["Ir", "1a", 0, 0, 0], ["Pd", "2d", "1/3", "2/3", 0.5], ["Sn", "3g", 0.7441, 0, 0.5]], "relaxed_in": "r²SCAN", "starting_structure": "a calculated one from the Open Quantum Materials Database"}, "values": {"plasma_frequency_eV": 3.4, "rms_fermi_velocity_1e5_m_per_s": 4.74, "resistivity_times_mean_free_path_1e-16_ohm_m2": 20.9, "lowest_plasma_frequency_eV": 2.96, "highest_plasma_frequency_eV": 4.13, "resistivity_times_mean_free_path_along_best_axis_1e-16_ohm_m2": 14.5, "resistivity_times_mean_free_path_along_worst_axis_1e-16_ohm_m2": 26.8}, "ground_state": {"method": "r²SCAN", "program": "dft", "energy_above_hull_meV_per_atom": 0, "magnetic_order": "none"}, "notes_on_the_results": {"notes": ["The plasma frequency is 2.96 eV in the ab plane and 4.13 along c, with a root mean square of 3.40. On their own k-mesh, these sums have 0.42 states per eV and atom at the Fermi level.", "The resistivity times λ is 26.8 × 10⁻¹⁶ Ω m² in the ab plane and 14.5 along c, with a harmonic mean of 20.9."]}, "run_times": {"this_property": ["r²SCAN single point with band energies, 2 runs (9 atoms, 270 k-points): 24 s (bands at 56 k-points) and 39 s (bands at 108 k-points) on 4 vCPUs (AMD EPYC).", "r²SCAN single point with band energies (9 atoms, 270 k-points, bands at 320 k-points): 27 s on 16 vCPUs (AMD EPYC).", "BoltzTraP2, band interpolation and Boltzmann transport, 2 runs (9 atoms, 6 bands): 5 s (56 irreducible k-points) and 5 s (108 irreducible k-points) on 4 vCPUs (AMD EPYC).", "Together these used 12 vCPU-minutes."]}}